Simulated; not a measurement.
{"formula": "Tl3Pb2NpS6", "space_group": "C2/m", "property": "Mössbauer parameters", "of": {"nucleus": "237Np"}, "method": {"name": "r²SCAN+rVV10", "program": "dft", "known_error": "In our tests its isomer shifts missed 6 measured ones by 6 mm/s on average, of a range of 92."}, "notes": ["The parameters are for atoms at rest. They are calculated with harder PAW data than usual. Velocities are for the γ ray of 59.54 keV. The coupling is eQVzz, for the ground level's tabulated quadrupole moment Q of +3886 mb (Stone, IAEA, INDC(NDS)-0833, 2021).", "The isomer shift is against NpAl₂, from the density at the nucleus by a straight line that is fitted to the measured shifts of 6 sites. So few sites, of which only one is in a metal, make the known error itself unsure. The one of Np(VI) was missed by 16 mm/s when it was left out of the fit. We haven't compared this nucleus's calculated couplings with measured ones.", "Spin–orbit coupling is left out, which can move the gradients at and beside Tl, Pb and Np. In our tests it moved some heavy elements' by next to nothing, and Bi's in Bi₂Se₃ by over half.", "The gradients are those of the magnetic state, whose order, uneven filling of the orbitals or slight distortion can give a site a gradient or an asymmetry that the structure's symmetry forbids.", "The remaining notes are on the crystal's structure and ground state.", "A partly filled 5f shell has several states in r²SCAN, and a calculation can end in one that is up to 0.1 eV per atom above the lowest, with another gap and another ranking of the magnetic orders.", "The ground state's moments on neptunium are the spins alone, without the orbital moments that spin–orbit coupling brings. The real moments on neptunium, and their order, may be quite different, or they may vanish.", "r²SCAN puts the filled 5f levels of neptunium too high and the empty ones too low, so the real gap may be much wider than r²SCAN's.", "With spin–orbit coupling a gap in r²SCAN+rVV10 is usually too narrow, so it needn't be nearer the real one than the gap without.", "r²SCAN+rVV10 can choose the wrong magnetic order, or give one to a crystal that really has none."], "caution": "The crystal's structure or ground state is in some doubt; see the notes after the results.", "values": {"sites": {"Np": {"isomer_shift_mm_per_s": -19, "quadrupole_coupling_mm_per_s": null}}}, "structure": {"cell": {"a": 7.261, "b": 12.418, "c": 7.58, "beta": 108.16}, "sites": [["Tl", "2a", 0, 0, 0], ["Tl", "4g", 0, 0.3285, 0], ["Pb", "4h", 0, 0.1643, 0.5], ["Np", "2d", 0, 0.5, 0.5], ["S", "4i", 0.2735, 0, 0.7205], ["S", "8j", 0.2166, 0.35, 0.7043]], "relaxed_in": "r²SCAN+rVV10", "starting_structure": "a calculated one from the Alexandria database"}, "ground_state": {"method": "r²SCAN+rVV10", "program": "dft", "energy_above_hull_meV_per_atom": 22, "magnetic_order": "antiferromagnetic"}, "notes_on_the_results": {"notes": ["At Np the calculation gives a quadrupole coupling eQVzz of +8.99 mm/s, from Vzz = +4.60 at 81° to its shortest bond (to S) and η = 0.19, with Vzz in 10²¹ V/m².", "No quadrupole coupling is given as a value, since the f shell may be partly filled, and this calculation can't be relied on for which of its orbitals are filled.", "No hyperfine field is given, since at Np it usually comes mostly from the 5f electrons' orbital moment, which needs spin–orbit coupling.", "The remaining notes are on the crystal's structure and ground state.", "In its magnetic order, a distortion shifts atoms by up to 0.02 Å, which is averaged out in the structure that is given."]}, "run_times": {"this_property": ["r²SCAN+rVV10 single point with electric field gradients (24 atoms, 90 k-points, spin-polarised, 800 eV cutoff): 15 min on 32 vCPUs (Intel Xeon)."]}}